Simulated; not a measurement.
{"subject": "Diffusion of one W adatom on Cu(100) with Bi in a quarter of its top layer", "series": ["Adatoms on Cu(100) with Bi in a quarter of its top layer, in which the adatom changes", "W adatoms on Cu(100), with a solute in a quarter of its top layer, in which the solute changes"], "substrate": "The cell has Bi₄Cu₇₆ and one adatom, in 10.07 × 10.07 Å at 90°, and is 22.6 Å high. It was cut from the fcc crystal (a = 3.561 Å in r²SCAN+rVV10), with close-packed rows along x, and its lowest 32 atoms are held. The added element's arrangement is a chosen model, p(2×2), and wasn't compared with others, such as mixed, clustered or misfitted ones. The clean slab was relaxed in each semilocal method, also from one random shake, which found nothing lower by over 0.02 eV. No other reconstruction was tried, whatever the real face does.", "method": {"r²SCAN+rVV10": "Plane-wave PAW in the DFT code, with a cutoff of 450 eV (the middle of a smooth one), 3 × 3 k-points centred on Γ, Gaussian smearing of 0.15 eV extrapolated to zero, and a dipole correction. Spin is collinear, with a free moment. Each site and saddle is converged to 0.03 eV/Å on DFT's own forces, and each saddle's DFT curvature along its path is negative or nearly zero, unless a doubt says otherwise. Forces had an SCF tolerance of 1e-6 eV an atom, which is looser than the default. Each energy had the default, and the program's search for lower electronic states.", "PBEsol": "Converged in the same way at its own lattice constant (+0.1%), with a cutoff of 420 eV. Its points began at r²SCAN+rVV10's, and it had no search of its own for other sites or paths.", "RPBE": "Converged in the same way at its own lattice constant (+3.2%), with a cutoff of 420 eV. Its points began at r²SCAN+rVV10's, and it had no search of its own for other sites or paths.", "search": "The learned potential PET-MAD-S v1.6.0, corrected to this case's 36 r²SCAN+rVV10 points, proposed the structures. From 10 unlike places it found 1 site and traced 2 paths between sites. Exchange with the surface's atoms isn't covered. Every energy here is DFT's, but which sites a saddle joins, and the stability of each point in other directions, rest on that corrected potential.", "left_out": "The energies have no zero-point or thermal part, and no spin–orbit coupling. The cell is neutral, and the surface has no defects but those named."}, "known_errors": ["No measurement on a strained, capped, alloyed or partly covered metal was compared. Against 87 measured barriers on flat faces, mostly of metals, r²SCAN+rVV10's median error is 26% (0.08 eV), more often too high than too low, which misses our mark of 20%. Between cases that share an adatom or a substrate and differ by over 0.1 eV, it has the right order in 169 of 186 pairs, with a mean error of 47% of the mean difference. The measurements have errors too, and those of different laboratories sometimes differ severalfold. On the 67 that all three have, the median errors are 25% in r²SCAN+rVV10, 26% in PBEsol and 19% in RPBE.", "Against 26 measured adsorption energies of metal atoms, nearly all on metals, r²SCAN+rVV10's median error is 26% (0.53 eV; always guessing the measured median gives 15%), and it binds too strongly in 21. That misses our mark of 10%.", "A harder search from other starts, begun on another potential, was made for 24 random cases of this sort. It changed none of 31 barriers by over 0.03 eV, and 2 more had a value in only one of the searches. Rearranged structures are only met by chance, and it met one over 0.1 eV below the usual search's lowest in 1 of those cases. In one its lowest site was 1.6 eV (20%) higher.", "In 15 random cases on flat metals, two more layers with a finer k-mesh and more vacuum changed barriers by a mean of 0.01 eV (2% of their mean size) and at most 0.03 eV, and adsorption energies by a mean of 0.04 eV (1% or less of their mean size) and at most 0.14 eV. In 1 case the larger cell gave no barrier. In one more the two cells' lowest sites were unlike structures, 2.8 eV apart.", "In 11 random cases on flat metals, a wider cell changed barriers by a mean of 0.01 eV (3% of their mean size) and at most 0.07 eV, and adsorption energies by a mean of 0.04 eV (1% of their mean size) and at most 0.11 eV. In one more the two cells' lowest sites were unlike structures, 1.1 eV apart."], "meanings": "An adsorption energy is from the clean slab and the free atom, and is negative where the atom binds. A barrier for hopping is the highest saddle on the lowest route that was found from the adatom's lowest site to a copy of it, less that site's energy. A structure counts as rearranged, and not as a site, if an atom of the slab has left its place, or if the adatom lies over 2 Å below where it would touch the slab from above (by covalent radii).", "doubts": ["Some of these results are doubtful; see the notes after them."], "energies_eV": {"adsorption energy": {"r²SCAN+rVV10": -3.009, "PBEsol": -3.741, "RPBE": -2.796}, "adsorption energy in the rearranged structure": {"r²SCAN+rVV10": -6.211}}, "not_found": ["r²SCAN+rVV10 has no barrier for hopping in the easiest direction, as the paths that were tried lead down into a rearranged structure."], "agreement_between_methods": ["The adsorption energy spans 0.945 eV among these 3 methods, or 30% of their mean size.", "They agree on the sign of each energy that more than one of them gives."], "sites_and_saddles_in_r²SCAN+rVV10": {"lowest site": {"nearest_neighbours_A": "2 Cu at 2.50, 1 Cu at 2.53, 1 Bi at 2.79, 2 Bi at 2.95", "height_over_the_clean_slab's_outermost_atom_A": 1.07, "most_displaced_atom_of_the_slab": "Bi, by 1.27 Å, with its neighbours 4 Cu at 2.77, 1 W at 2.79 Å", "adatom's_Bader_charge_e": 0.27, "adatom's_Hirshfeld_moment_muB": 1.92, "cell's_moment_muB": 2.0, "change_in_the_work_function_eV": -0.07, "atoms_around_the_adatom_A": "W 0.00 0.00 0.00; Cu 0.15 -1.70 -1.83; Cu -1.70 0.15 -1.83; Cu 1.09 1.09 -2.00; Bi -1.97 -1.97 -0.08; Bi -1.16 2.58 -0.82; Bi 2.59 -1.15 -0.82; Cu -0.19 -0.19 -3.78"}, "rearranged structure": {"energy_over_the_lowest_site_eV": -3.202, "place": "beneath the surface", "nearest_neighbours_A": "2 Cu at 2.54, 1 Cu at 2.57, 1 Cu at 2.58, 1 Bi at 2.71, 2 Cu at 2.73, 1 Cu at 2.74, 1 Bi at 2.79", "height_over_the_clean_slab's_outermost_atom_A": -0.75, "most_displaced_atom_of_the_slab": "Cu, by 2.43 Å, with its neighbours 1 Cu at 2.44, 1 Cu at 2.45, 1 Cu at 2.49, 1 Cu at 2.50, 2 Cu at 2.51, 1 Cu at 2.56, 1 Bi at 2.68, 1 W at 2.73 Å", "adatom's_Bader_charge_e": 0.5, "adatom's_Hirshfeld_moment_muB": 0.0, "change_in_the_work_function_eV": 0.07, "atoms_around_the_adatom_A": "W 0.00 0.00 0.00; Cu 1.26 0.97 -1.98; Cu -2.52 -0.34 -0.15; Cu -1.26 1.00 -2.00; Cu 2.56 -0.31 -0.11; Bi 1.12 -1.52 1.94; Cu -0.05 -2.72 -0.15; Cu -1.24 -1.50 -1.91; Cu 1.26 -1.51 -1.92; Bi -0.08 2.53 1.16; Cu 2.31 2.16 -0.13; Cu -2.39 2.13 -0.15; Cu 0.00 -0.29 -3.72; Cu 2.44 -2.85 -0.11; Cu -2.49 -2.82 -0.17; Cu -1.24 3.49 -1.89; Cu 1.23 3.49 -1.90"}}, "clean_surface": {"work_function_eV": {"r²SCAN+rVV10": 4.19, "PBEsol": 4.13, "RPBE": 3.93}}, "free_atom": {"moment_muB": {"r²SCAN+rVV10": 6.0, "PBEsol": 6.0, "RPBE": 6.0}, "note": "Each is that method's lowest state, while the real atom has 4 unpaired electrons (by ASE's table)."}, "notes_on_the_results": {"doubts": ["The search met a structure in which the atom has gone beneath the surface, or displaced or reacted with its atoms, and which is 3.20 eV lower in r²SCAN+rVV10. So any barriers are those of a metastable adatom, and the barrier to that structure, which wasn't calculated, may be lower.", "At the lowest site one of the slab's atoms has moved by 1.3 Å, so the adatom is partly embedded or the surface has buckled under it.", "The methods give the adatom unlike spins at its lowest site, with 1.9 μB in r²SCAN+rVV10, 0.8 μB in PBEsol and 1.1 μB in RPBE."]}, "run_times": ["r²SCAN+rVV10 relaxation of a bulk metal in the DFT code (1 atoms): 8 s on 8 vCPUs (AMD EPYC).", "r²SCAN+rVV10 relaxation of a clean slab (80 atoms): 392 s on 16 vCPUs (AMD EPYC).", "search for sites and paths on the learned potential PET-MAD-S v1.6.0 (81 atoms): 429 s on 8 vCPUs (Intel Xeon).", "r²SCAN+rVV10 single points that steer the search in the DFT code, 9 runs (81 atoms): 123 to 289 s each on 16 vCPUs (AMD EPYC, Intel Xeon).", "search for sites and paths on the learned potential PET-MAD-S v1.6.0, corrected to the DFT points so far, 3 runs (81 atoms): 374 to 2,973 s each on 8 vCPUs (AMD EPYC, Intel Xeon).", "r²SCAN+rVV10 points that settle a minimum, and its search for lower states, in the DFT code, 4 runs (81 atoms): 603 to 1,264 s each on 16 vCPUs (AMD EPYC).", "r²SCAN+rVV10 points that settle a saddle, and its search for lower states, in the DFT code (81 atoms): 756 s on 16 vCPUs (Intel Xeon).", "r²SCAN+rVV10 single point of a clean slab, with the search for lower states, in the DFT code (80 atoms): 798 s on 16 vCPUs (AMD EPYC).", "r²SCAN+rVV10 states of a free atom in the DFT code (1 atoms): 31 s on 8 vCPUs (AMD EPYC).", "PBEsol relaxation of a bulk metal in the DFT code (1 atoms): 7 s on 8 vCPUs (AMD EPYC).", "PBEsol relaxation of a clean slab, 2 runs (80 atoms): 27 to 393 s each on 16 vCPUs (AMD EPYC).", "PBEsol single point of a clean slab, with the search for lower states, in the DFT code (80 atoms): 368 s on 16 vCPUs (Intel Xeon).", "PBEsol states of a free atom in the DFT code (1 atoms): 13 s on 8 vCPUs (AMD EPYC).", "PBEsol points that settle a minimum, and its search for lower states, in the DFT code (81 atoms): 373 s on 16 vCPUs (AMD EPYC).", "RPBE relaxation of a bulk metal in the DFT code (1 atoms): 6 s on 8 vCPUs (AMD EPYC).", "RPBE relaxation of a clean slab, 2 runs (80 atoms): 34 to 374 s each on 16 vCPUs (AMD EPYC, Intel Xeon).", "RPBE single point of a clean slab, with the search for lower states, in the DFT code (80 atoms): 444 s on 16 vCPUs (AMD EPYC).", "RPBE states of a free atom in the DFT code (1 atoms): 13 s on 8 vCPUs (AMD EPYC).", "RPBE points that settle a minimum, and its search for lower states, in the DFT code (81 atoms): 773 s on 16 vCPUs (Intel Xeon)."]}